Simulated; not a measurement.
{"formula": "V4GeC2", "space_group": "Cmcm", "property": "orbital make-up of the electronic states", "method": {"name": "r²SCAN, with Löwdin's projections of the states", "program": "our DFT code", "known_error": "In our tests on 61 crystals, our DFT code and VASP agreed within 0.05 eV on a centre and 1 point on a share nine times in ten, but another choice of orbitals often changes a share by 10 to 60% of itself, and typically moves a centre by 0.1 eV, or by 0.3 for an early metal's d and 0.7 for a metal's p."}, "notes": ["Our DFT code projects the states on free atoms' orbitals, made orthogonal by Löwdin's method, and our own script averages over energy, so counts and shares are approximate.", "A shell's centre is the mean energy of the middle 80% of its filled states, over all its element's atoms, and its marks are the means around their 10% and 90% points. Its count includes its share of the bonds, so a formally empty shell has one too.", "Energies are from the Fermi level, and states are counted down to −17 eV. A shell may have gaps between its marks, so its centre is a mean and needn't be a level. Weight in a distant band can pull a mark far out, and the centre too.", "Densities of states are of both spins, and are converged to about 5%, except beside narrow peaks and in dips. Those at the Fermi level are averaged over about 0.1 eV, so beside a steep edge they take in its tail.", "The rest of the states lies in shells that aren't named, such as most elements' outer s, or in no orbital, as between the atoms. Most metals' empty p shells aren't projected on, so their neighbours' counts and shares take in part of that weight."], "structure": {"cell": {"a": 3.063, "b": 9.874, "c": 10.325}, "sites": [["V", "4a", 0, 0, 0], ["V", "4c", 0, 0.4131, 0.25], ["V", "8f", 0, 0.2595, 0.6059], ["Ge", "4c", 0, 0.1069, 0.25], ["C", "8f", 0, 0.3648, 0.0601]], "relaxed_in": "r²SCAN", "starting_structure": "a calculated one from the Alexandria database"}, "values": {"filled_shells": {"V 3d": {"electrons_per_atom": 3.9, "centre_eV": -2.7, "lower_mark_eV": -6.6, "upper_mark_eV": -0.5}, "Ge 4s": {"electrons_per_atom": 1.4, "centre_eV": -9.9, "lower_mark_eV": -11.0, "upper_mark_eV": -6.7}, "Ge 4p": {"electrons_per_atom": 3.1, "centre_eV": -3.94, "lower_mark_eV": -6.6, "upper_mark_eV": -2.2}, "C 2p": {"electrons_per_atom": 3.3, "centre_eV": -4.51, "lower_mark_eV": -6.1, "upper_mark_eV": -3.0}}, "states_at_the_fermi_level_per_eV_per_atom": 0.59, "mean_states_per_eV_per_atom_in_ranges_from_the_fermi_level": {"−1.5 to 0 eV": 0.5, "−0.3 to 0 eV": 0.55, "0 to 0.3 eV": 0.66, "0 to 1.5 eV": 0.93}, "shares_at_the_fermi_level_percent": {"V 3d": 92, "C 2p": 3, "Ge 4p": 2, "the rest": 3}, "states_at_the_fermi_level_per_eV_per_atom_of_its_element": {"V 3d": 0.95, "Ge 4s": 0.009, "Ge 4p": 0.089, "C 2p": 0.057}}, "ground_state": {"method": "r²SCAN", "program": "our DFT code", "energy_above_hull_meV_per_atom": 35, "magnetic_order": "none"}, "notes_on_the_results": {"notes": ["Within 1.5 eV of the Fermi level the density of states, per eV and atom and averaged over about 0.1 eV, is highest (1.37) at +1.25 eV. Within 1.5 eV of the Fermi level it is lowest (0.36) at −0.75 eV."]}, "run_times": {"this_property": ["Our DFT code, r²SCAN single point with density of states (14 atoms, 576 k-points, 3,388-point k-mesh for the density of states): 46 s on 16 vCPUs (AMD EPYC)."]}}